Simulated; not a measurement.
{"formula": "KNaHg2Br6", "space_group": "R-3", "property": "effective masses", "method": {"name": "r²SCAN+rVV10 without spin–orbit coupling or phonons, as the bare bands' conductivity masses, averaged over each edge's carriers at 300 K", "program": "The DFT code and BoltzTraP2 26.3.1", "known_error": "In our tests against HSE06 with spin–orbit coupling, r²SCAN's mean masses were 8% off for the electrons of 12 semiconductors and 13% off for the holes of nine, which were mostly too light."}, "notes": ["A carrier's mass is the harmonic mean over directions.", "The distance to the next band is the least at one k-point, among the states within 0.1 eV of the edge.", "Spin–orbit coupling on its heavy atoms can change the masses markedly.", "Spin–orbit coupling splits a degenerate valence top, and can make the holes' density-of-states mass lighter.", "The remaining notes are on the crystal's structure and ground state.", "The gap of a halide in r²SCAN+rVV10 is typically 25 to 35% too narrow, by our tests.", "With spin–orbit coupling a gap in r²SCAN+rVV10 is usually too narrow, so it needn't be nearer the real one than the gap without."], "structure": {"cell": {"a": 7.595, "c": 20.186}, "sites": [["K", "3a", 0, 0, 0], ["Na", "3b", 0, 0, 0.5], ["Hg", "6c", 0, 0, 0.248], ["Br", "18f", 0.0097, 0.318, 0.4186]], "relaxed_in": "r²SCAN+rVV10", "starting_structure": "a calculated one from the Alexandria database"}, "values": {"electron_mass_mₑ": 0.55, "electron_masses_by_direction_mₑ": {"in the ab plane": 0.48, "along c": 0.8}, "electron_density_of_states_mass_mₑ": 0.54, "effective_density_of_conduction_states_at_300_K_per_cm3": 9.9e+18, "conduction_bottom_at": "Γ", "distance_to_the_next_conduction_band_eV": 0.71, "hole_mass_mₑ": 2.4, "hole_masses_by_direction_mₑ": {"in the ab plane": 1.7, "along c": 10}, "hole_density_of_states_mass_mₑ": 4.6, "effective_density_of_valence_states_at_300_K_per_cm3": 2.4e+20, "valence_top_at": "Γ", "distance_to_the_next_valence_band_eV": 0.0}, "ground_state": {"method": "r²SCAN+rVV10", "program": "dft", "energy_above_hull_meV_per_atom": 64, "magnetic_order": "none"}, "notes_on_the_results": {"notes": ["Two bands meet at the valence top, to within 5 meV."]}, "run_times": {"this_property": ["r²SCAN+rVV10 single point with band energies (10 atoms, 3×3×3 k-mesh, bands at 35 k-points): 12 s on 4 vCPUs (Intel Xeon).", "r²SCAN+rVV10 single point with band energies, 4 runs (10 atoms, 3×3×3 k-mesh): from 5 s (bands at 155 k-points) to 14 s (bands at 320 k-points) on 16 vCPUs, summing to 35 s.", "BoltzTraP2, band interpolation and Boltzmann transport (10 atoms, 8 bands, 262 irreducible k-points): 4 s on 4 vCPUs (AMD EPYC).", "Together these used 10 vCPU-minutes."]}}